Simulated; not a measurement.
{"material": "VSn₂ on GaN(10-10)", "family": "contacts to nitride semiconductors", "design": {"semiconductor": "GaN", "face": "(10-10)", "contact": "VSn2"}, "name": "VSn₂ on GaN(10-10)", "semiconductor": "GaN", "semiconductor_face": "(10-10)", "contact": "VSn2", "contact_structure": "relaxed from COD 1528218", "contact_space_group": "Fddd", "spin": "none, so any magnetic order is left out", "terminating_element": null, "segregated_element": null, "method": "Periodic cells of alternating semiconductor and contact, each with two interfaces and its own orientation of the contact, which takes the strain. The learned potential PET-MAD chose each cell's endings and arrangement. Our DFT code then relaxed all but the semiconductor's middle in r²SCAN (PAW, 480 eV). A barrier joins r²SCAN's Fermi level to the bulk's HSE06 band edges through the electrostatic potential in that middle, with spin–orbit coupling in the valence edge. It and the interface energy are means of the cell's two interfaces. The interface energy is against the bulk semiconductor and the strained contact, whose strain energy is the learned potential's, at the chemical potentials given, which are in the middle of any range that is left free, and against the pure element for any added atoms. That with no reservoir has each cell at the potentials that favour it least, of those that the two crystals allow. A relaxation has settled once its forces are under 0.12 eV/Å and the next step promises under 0.03 eV, or once they are under 0.35 eV/Å and two steps have gained under 0.03 eV.", "check_against_measurements": {"summary": "This method failed its comparison with measurements on such contacts. Against published electron barriers of 13 contacts on GaN and AlN, it was 1.16 eV off (root mean square), though studies of n-type and p-type layers differ by more than that among themselves. Within one study, the difference between two contacts was 1.00 eV off, which is worse than the 0.42 eV of predicting none. AlGaN₂, BN, most compounds and interface energies are unchecked. That comparison came before the search was made to favour stoichiometric faces, and a rerun of most of its cases was still worse than predicting none. The calculated gaps of GaN and AlN are 3.15 and 5.61 eV, against a measured 3.43 (Liu et al., MRS Proceedings) and 6.02 (Physical Review B 82, 075208, 2010). So these values are this method's, and aren't known to be a real contact's.", "properties": {}}, "notes": ["every interface is clean and at 0 K; the search lets the outer 3 to 4 Å of each crystal mix, which for a reactive metal can take up most or all of the contact, as that may be only 11 Å thick", "the search is short and can miss the lowest arrangement, and the barriers have no image lowering or band bending", "the k-mesh is shifted to leave out the zone's centre, so states at a band's very edge aren't sampled; a negative barrier means that the Fermi level lies in the band, and its size is rough", "VASP supplied the band edges' small steps from the k-mesh to the true extrema, and the spin–orbit shift", "in choosing the cells, any more or less N than a stoichiometric face has was priced at whichever end of the semiconductor's range of chemical potentials favours it least"], "electron_barrier_eV": 0.78, "hole_barrier_eV": 2.37, "hse06_band_gap_eV": 3.15, "interface_energy_J_per_m2": 1.31, "interface_energy_with_no_reservoir_J_per_m2": 1.49, "values_are": "means over the cells", "cells_without_a_result": 0, "barrier_standard_error_eV": 0.19, "barrier_standard_error_is": "from the 0.27 eV by which such a contact's cells usually scatter", "chemical_potentials_against_the_elements_eV": {"Ga": -0.65, "N": -0.65, "V": -0.15, "Sn": -0.08}, "cells": [{"contact_face": "(001)", "contact_strains_percent": [1.6, -5.7], "area_angstrom2": 49.7, "formula": "Ga50N51Sn23V14", "electron_barrier_eV": 0.9, "hole_barrier_eV": 2.25, "interface_energy_J_per_m2": 1.24, "rough_electron_barriers_at_the_semiconductors_upper_and_lower_faces_from_the_field_in_its_middle_eV": [0.78, 1.02], "k_mesh": [6, 4, 1], "largest_force_eV_per_angstrom": 0.107, "relaxation_settled": true, "thickest_mixed_layer_angstrom": 0.0, "contact_atoms": 37, "contact_atoms_over_3.6_angstrom_from_the_semiconductors": 24, "structure_from_the_learned_potential": {"lattice_angstrom": [[0.0, 5.194, 0.0], [-9.565, 0.0, 0.0], [2.333, 2.571, 38.784]], "species": ["Sn", "Sn", "Sn", "Sn", "Sn", "Sn", "V", "V", "Ga", "Ga", "N", "N", "N", "Ga", "N", "Ga", "N", "Ga", "N", "Ga", "Ga", "N", "Ga", "N", "N", "Ga", "N", "N", "N", "Ga", "Ga", "Ga", "Ga", "N", "Ga", "N", "Ga", "N", "Ga", "N", "Ga", "N", "Ga", "N", "Ga", "N", "Ga", "N", "Ga", "N", "Ga", "N", "Ga", "N", "Ga", "N", "Ga", "N", "Ga", "N", "Ga", "N", "Ga", "N", "Ga", "N", "Ga", "N", "Ga", "N", "Ga", "N", "Ga", "N", "Ga", "N", "Ga", "N", "Ga", "N", "Ga", "Ga", "Ga", "N", "N", "N", "Ga", "N", "N", "Ga", "Ga", "N", "Ga", "N", "Ga", "Ga", "N", "N", "Ga", "Ga", "N", "N", "Ga", "N", "N", "N", "Ga", "Ga", "N", "V", "V", "V", "V", "Sn", "Sn", "Sn", "Sn", "Sn", "Sn", "Sn", "V", "V", "V", "V", "Sn", "Sn", "Sn", "Sn", "Sn", "Sn", "Sn", "Sn", "V", "V", "V", "V", "Sn", "Sn"], "cartesian_positions_angstrom": [[-2.333, 0.595, -14.338], [-7.107, 3.48, -14.254], [-8.744, 0.857, -14.189], [-3.833, 3.26, -14.038], [-5.762, 0.615, -12.558], [-1.111, 2.085, -12.014], [-5.486, 3.176, -11.86], [-7.803, 2.421, -11.8], [-7.947, 0.15, -10.236], [-1.554, 5.234, -10.218], [-1.596, 3.274, -10.156], [-7.979, 3.29, -10.164], [-4.819, 3.226, -10.115], [-4.796, 5.225, -10.077], [-3.184, 0.638, -9.246], [-3.164, 2.597, -9.252], [-9.542, 0.65, -9.18], [-0.028, 2.615, -9.18], [-6.373, 0.634, -9.13], [-6.398, 2.575, -9.141], [-3.182, 5.189, -7.373], [-3.192, 3.23, -7.403], [-9.556, 5.197, -7.351], [-9.562, 3.241, -7.358], [-6.386, 3.232, -7.348], [-6.384, 5.186, -7.31], [-1.598, 0.64, -6.452], [-4.77, 0.632, -6.439], [-7.974, 0.639, -6.417], [-1.602, 2.598, -6.443], [-4.771, 2.589, -6.44], [-7.981, 2.59, -6.418], [-4.778, -0.001, -4.591], [-4.782, 3.236, -4.612], [-1.595, 0.003, -4.6], [-1.596, 3.238, -4.612], [-7.973, -0.001, -4.581], [-7.972, 3.24, -4.599], [-6.377, 2.599, -3.682], [-6.377, 0.642, -3.682], [-3.188, 2.599, -3.682], [-3.188, 0.642, -3.682], [0.0, 2.599, -3.682], [0.0, 0.642, -3.682], [-3.188, 0.002, -1.841], [-3.188, 3.239, -1.841], [0.0, 0.002, -1.841], [0.0, 3.239, -1.841], [-6.377, 0.002, -1.841], [-6.377, 3.239, -1.841], [-4.783, 2.599, -0.92], [-4.783, 0.642, -0.92], [-1.594, 2.599, -0.92], [-1.594, 0.642, -0.92], [-7.971, 2.599, -0.92], [-7.971, 0.642, -0.92], [-1.594, 0.002, 0.92], [-1.594, 3.239, 0.92], [-7.971, 0.002, 0.92], [-7.971, 3.239, 0.92], [-4.783, 0.002, 0.92], [-4.783, 3.239, 0.92], [-3.188, 2.599, 1.841], [-3.188, 0.642, 1.841], [0.0, 2.599, 1.841], [0.0, 0.642, 1.841], [-6.377, 2.599, 1.841], [-6.377, 0.642, 1.841], [0.0, 0.002, 3.682], [0.0, 3.239, 3.682], [-6.377, 0.002, 3.682], [-6.377, 3.239, 3.682], [-3.188, 0.002, 3.682], [-3.188, 3.239, 3.682], [-1.592, 2.598, 4.589], [-1.592, 0.642, 4.608], [-7.97, 2.598, 4.582], [-7.971, 0.644, 4.6], [-4.784, 2.598, 4.59], [-4.785, 0.642, 4.609], [-7.969, 5.194, 6.418], [-1.593, 5.195, 6.435], [-4.783, 5.195, 6.436], [-7.97, 3.241, 6.43], [-1.586, 3.238, 6.444], [-4.793, 3.237, 6.446], [-3.189, 2.591, 7.323], [-3.189, 0.637, 7.361], [-9.549, 0.641, 7.362], [-9.552, 2.597, 7.334], [-6.391, 2.596, 7.339], [-6.391, 0.64, 7.367], [-9.539, 5.202, 9.182], [-3.19, 3.24, 9.171], [-6.393, 5.199, 9.19], [-3.188, 5.192, 9.202], [-9.537, 3.243, 9.202], [-6.411, 3.241, 9.21], [-1.594, 2.597, 10.04], [-4.784, 2.593, 10.041], [-1.58, 0.655, 10.064], [-4.791, 0.651, 10.074], [-7.98, 2.612, 10.134], [-7.966, 0.62, 10.234], [-1.535, 3.338, 11.85], [-4.844, 3.298, 11.864], [-1.118, 0.144, 11.9], [-5.227, 0.17, 11.929], [-8.043, 2.805, 12.171], [-7.934, 0.769, 12.197], [-3.193, 3.436, 12.779], [-6.298, 2.545, 12.86], [-0.206, 2.423, 12.912], [-3.157, 0.826, 13.695], [-6.466, 0.713, 15.033], [-9.413, 0.747, 15.083], [-1.538, 3.4, 15.16], [-4.853, 3.408, 15.163], [-3.17, 0.763, 16.662], [-7.943, 3.334, 16.87], [-0.754, 4.671, 17.443], [-5.56, 2.056, 17.479], [-7.959, 0.744, 17.515], [-3.19, 3.351, 17.489], [-0.804, 2.052, 18.314], [-5.537, 4.668, 18.345], [-8.792, 4.65, 19.871], [-4.004, 2.046, 19.868], [-2.348, 4.649, 19.828], [-7.131, 2.051, 19.843], [-0.798, 2.103, 21.358], [-5.516, 4.677, 21.378], [-7.877, 3.319, 22.205], [-3.098, 0.717, 22.216], [-0.872, 4.705, 22.263], [-5.647, 2.106, 22.262], [-3.185, 3.32, 22.992], [-7.987, 0.72, 22.837]]}, "structure_relaxed_in_r2scan": {"lattice_angstrom": [[0.0, 5.194, 0.0], [-9.565, 0.0, 0.0], [2.174, 2.493, 38.844]], "species": ["Sn", "Sn", "Sn", "Sn", "Sn", "Sn", "V", "V", "Ga", "Ga", "N", "N", "N", "Ga", "N", "Ga", "N", "Ga", "N", "Ga", "Ga", "N", "Ga", "N", "N", "Ga", "N", "N", "N", "Ga", "Ga", "Ga", "Ga", "N", "Ga", "N", "Ga", "N", "Ga", "N", "Ga", "N", "Ga", "N", "Ga", "N", "Ga", "N", "Ga", "N", "Ga", "N", "Ga", "N", "Ga", "N", "Ga", "N", "Ga", "N", "Ga", "N", "Ga", "N", "Ga", "N", "Ga", "N", "Ga", "N", "Ga", "N", "Ga", "N", "Ga", "N", "Ga", "N", "Ga", "N", "Ga", "Ga", "Ga", "N", "N", "N", "Ga", "N", "N", "Ga", "Ga", "N", "Ga", "N", "Ga", "Ga", "N", "N", "Ga", "Ga", "N", "N", "Ga", "N", "N", "N", "Ga", "Ga", "N", "V", "V", "V", "V", "Sn", "Sn", "Sn", "Sn", "Sn", "Sn", "Sn", "V", "V", "V", "V", "Sn", "Sn", "Sn", "Sn", "Sn", "Sn", "Sn", "Sn", "V", "V", "V", "V", "Sn", "Sn"], "cartesian_positions_angstrom": [[-2.244, 0.706, -14.361], [-6.995, 3.54, -14.262], [-8.654, 0.955, -14.24], [-3.761, 3.36, -14.098], [-5.692, 0.617, -12.571], [-1.078, 2.023, -11.996], [-5.398, 3.148, -11.894], [-7.776, 2.466, -11.824], [-7.953, 0.187, -10.264], [-1.545, 5.24, -10.223], [-1.59, 3.288, -10.139], [-7.991, 3.291, -10.166], [-4.815, 3.248, -10.105], [-4.792, 5.235, -10.077], [-3.18, 0.656, -9.229], [-3.159, 2.611, -9.25], [-9.534, 0.656, -9.154], [-0.028, 2.621, -9.18], [-6.376, 0.643, -9.13], [-6.402, 2.586, -9.163], [-3.182, 5.195, -7.379], [-3.192, 3.236, -7.388], [-9.552, 5.198, -7.351], [-9.561, 3.243, -7.346], [-6.389, 3.235, -7.347], [-6.384, 5.189, -7.321], [-1.598, 0.641, -6.444], [-4.771, 0.638, -6.435], [-7.97, 0.641, -6.409], [-1.602, 2.597, -6.446], [-4.775, 2.592, -6.446], [-7.979, 2.589, -6.422], [-4.779, 0.0, -4.598], [-4.782, 3.238, -4.606], [-1.595, 0.002, -4.604], [-1.596, 3.238, -4.606], [-7.972, -0.002, -4.585], [-7.971, 3.239, -4.591], [-6.377, 2.599, -3.682], [-6.377, 0.642, -3.682], [-3.188, 2.599, -3.682], [-3.188, 0.642, -3.682], [0.0, 2.599, -3.682], [0.0, 0.642, -3.682], [-3.188, 0.002, -1.841], [-3.188, 3.239, -1.841], [0.0, 0.002, -1.841], [0.0, 3.239, -1.841], [-6.377, 0.002, -1.841], [-6.377, 3.239, -1.841], [-4.783, 2.599, -0.92], [-4.783, 0.642, -0.92], [-1.594, 2.599, -0.92], [-1.594, 0.642, -0.92], [-7.971, 2.599, -0.92], [-7.971, 0.642, -0.92], [-1.594, 0.002, 0.92], [-1.594, 3.239, 0.92], [-7.971, 0.002, 0.92], [-7.971, 3.239, 0.92], [-4.783, 0.002, 0.92], [-4.783, 3.239, 0.92], [-3.188, 2.599, 1.841], [-3.188, 0.642, 1.841], [0.0, 2.599, 1.841], [0.0, 0.642, 1.841], [-6.377, 2.599, 1.841], [-6.377, 0.642, 1.841], [0.0, 0.002, 3.682], [0.0, 3.239, 3.682], [-6.377, 0.002, 3.682], [-6.377, 3.239, 3.682], [-3.188, 0.002, 3.682], [-3.188, 3.239, 3.682], [-1.592, 2.596, 4.595], [-1.592, 0.64, 4.604], [-7.971, 2.596, 4.589], [-7.971, 0.643, 4.594], [-4.785, 2.596, 4.595], [-4.784, 0.64, 4.604], [-7.971, 5.192, 6.425], [-1.589, 5.194, 6.444], [-4.786, 5.194, 6.445], [-7.971, 3.237, 6.426], [-1.585, 3.237, 6.436], [-4.791, 3.236, 6.437], [-3.187, 2.59, 7.328], [-3.187, 0.638, 7.352], [-9.549, 0.64, 7.359], [-9.554, 2.595, 7.347], [-6.389, 2.595, 7.347], [-6.392, 0.641, 7.356], [-9.532, 5.2, 9.206], [-3.186, 3.244, 9.158], [-6.408, 5.2, 9.203], [-3.185, 5.196, 9.209], [-9.538, 3.243, 9.196], [-6.406, 3.243, 9.196], [-1.592, 2.596, 10.044], [-4.782, 2.596, 10.035], [-1.58, 0.66, 10.068], [-4.792, 0.661, 10.06], [-7.974, 2.569, 10.118], [-7.968, 0.607, 10.213], [-1.539, 3.341, 11.85], [-4.832, 3.343, 11.841], [-1.134, 0.171, 11.939], [-5.232, 0.168, 11.927], [-8.007, 2.742, 12.14], [-7.953, 0.753, 12.288], [-3.186, 3.51, 12.772], [-6.262, 2.56, 12.853], [-0.17, 2.515, 12.93], [-3.185, 0.879, 13.648], [-6.505, 0.735, 15.005], [-9.43, 0.766, 15.047], [-1.594, 3.44, 15.158], [-4.882, 3.443, 15.154], [-3.221, 0.801, 16.614], [-7.985, 3.369, 16.836], [-0.814, 4.698, 17.452], [-5.609, 2.073, 17.496], [-7.97, 0.788, 17.505], [-3.211, 3.388, 17.512], [-0.834, 2.078, 18.28], [-5.578, 4.689, 18.334], [-8.836, 4.684, 19.851], [-4.046, 2.068, 19.858], [-2.363, 4.685, 19.851], [-7.149, 2.091, 19.866], [-0.846, 2.093, 21.408], [-5.589, 4.68, 21.414], [-7.99, 3.381, 22.21], [-3.205, 0.766, 22.224], [-0.846, 4.686, 22.245], [-5.6, 2.098, 22.274], [-3.197, 3.361, 23.026], [-8.0, 0.773, 22.884]]}}, {"contact_face": "(001)", "contact_strains_percent": [0.7, -4.8], "area_angstrom2": 49.7, "formula": "Ga51N52Sn32V19", "electron_barrier_eV": 0.67, "hole_barrier_eV": 2.48, "interface_energy_J_per_m2": 1.39, "k_mesh": [6, 4, 1], "largest_force_eV_per_angstrom": 0.118, "relaxation_settled": true, "thickest_mixed_layer_angstrom": 0.0, "contact_atoms": 51, "contact_atoms_over_3.6_angstrom_from_the_semiconductors": 37, "structure_from_the_learned_potential": {"lattice_angstrom": [[0.0, 5.194, 0.0], [-9.565, 0.0, 0.0], [3.566, 2.533, 44.281]], "species": ["Sn", "Sn", "Sn", "Sn", "Sn", "Sn", "V", "V", "V", "N", "Ga", "N", "N", "Ga", "Ga", "Ga", "N", "N", "Ga", "Ga", "N", "N", "N", "N", "Ga", "Ga", "Ga", "Ga", "Ga", "Ga", "N", "N", "N", "N", "N", "N", "Ga", "Ga", "Ga", "Ga", "N", "Ga", "N", "Ga", "N", "Ga", "N", "Ga", "N", "Ga", "N", "Ga", "N", "Ga", "N", "Ga", "N", "Ga", "N", "Ga", "N", "Ga", "N", "Ga", "N", "Ga", "N", "Ga", "N", "Ga", "N", "Ga", "N", "Ga", "N", "Ga", "N", "Ga", "N", "Ga", "N", "Ga", "N", "Ga", "N", "Ga", "N", "Ga", "Ga", "Ga", "N", "N", "N", "Ga", "N", "N", "Ga", "Ga", "N", "Ga", "N", "Ga", "N", "N", "Ga", "Ga", "Ga", "N", "N", "N", "Ga", "N", "V", "V", "V", "V", "Sn", "Sn", "Sn", "Sn", "Sn", "Sn", "Sn", "Sn", "V", "V", "V", "V", "Sn", "Sn", "Sn", "Sn", "Sn", "Sn", "Sn", "Sn", "V", "V", "V", "V", "Sn", "Sn", "Sn", "Sn", "Sn", "Sn", "Sn", "Sn", "V", "V", "V", "V", "Sn", "Sn"], "cartesian_positions_angstrom": [[-1.369, 4.897, -15.622], [-3.016, 2.289, -15.624], [-6.03, 2.291, -15.505], [-7.584, 4.933, -15.48], [-9.344, 2.417, -14.057], [-4.397, 4.746, -13.764], [-9.367, 5.016, -13.275], [-2.018, 0.981, -13.26], [-6.733, 1.0, -12.962], [-1.405, 5.06, -12.016], [-4.634, 2.669, -12.016], [-7.948, 5.173, -11.999], [-5.166, 0.774, -11.974], [-7.588, 3.164, -11.981], [-1.815, 3.095, -11.957], [-4.826, 5.198, -10.161], [-4.777, 3.25, -10.135], [-7.951, 3.218, -10.055], [-1.583, 5.161, -10.042], [-7.976, 5.175, -10.029], [-1.601, 3.215, -10.02], [-3.216, 0.635, -9.26], [-9.567, 0.636, -9.197], [-6.378, 0.637, -9.185], [-9.555, 2.576, -9.191], [-6.356, 2.584, -9.174], [-3.205, 2.587, -9.171], [-3.203, 5.183, -7.364], [-6.372, 5.182, -7.333], [-0.0, 5.179, -7.327], [-9.559, 3.226, -7.357], [-6.368, 3.23, -7.349], [-3.198, 3.229, -7.351], [-1.606, 0.635, -6.458], [-4.78, 0.639, -6.443], [-7.971, 0.634, -6.439], [-1.593, 2.594, -6.434], [-7.968, 2.592, -6.428], [-4.782, 2.594, -6.417], [-4.781, 0.0, -4.59], [-4.783, 3.239, -4.596], [-1.597, 0.0, -4.596], [-1.595, 3.237, -4.606], [-7.97, -0.001, -4.588], [-7.971, 3.237, -4.602], [-6.377, 2.599, -3.682], [-6.377, 0.642, -3.682], [-3.188, 2.599, -3.682], [-3.188, 0.642, -3.682], [0.0, 2.599, -3.682], [0.0, 0.642, -3.682], [-3.188, 0.002, -1.841], [-3.188, 3.239, -1.841], [0.0, 0.002, -1.841], [0.0, 3.239, -1.841], [-6.377, 0.002, -1.841], [-6.377, 3.239, -1.841], [-4.783, 2.599, -0.92], [-4.783, 0.642, -0.92], [-1.594, 2.599, -0.92], [-1.594, 0.642, -0.92], [-7.971, 2.599, -0.92], [-7.971, 0.642, -0.92], [-1.594, 0.002, 0.92], [-1.594, 3.239, 0.92], [-7.971, 0.002, 0.92], [-7.971, 3.239, 0.92], [-4.783, 0.002, 0.92], [-4.783, 3.239, 0.92], [-3.188, 2.599, 1.841], [-3.188, 0.642, 1.841], [0.0, 2.599, 1.841], [0.0, 0.642, 1.841], [-6.377, 2.599, 1.841], [-6.377, 0.642, 1.841], [0.0, 0.002, 3.682], [0.0, 3.239, 3.682], [-6.377, 0.002, 3.682], [-6.377, 3.239, 3.682], [-3.188, 0.002, 3.682], [-3.188, 3.239, 3.682], [-1.598, 2.599, 4.587], [-1.599, 0.642, 4.614], [-7.965, 2.6, 4.581], [-7.969, 0.645, 4.602], [-4.782, 2.599, 4.589], [-4.782, 0.641, 4.617], [-7.959, 5.194, 6.419], [-1.62, 5.196, 6.443], [-4.772, 5.193, 6.446], [-7.948, 3.24, 6.429], [-4.784, 3.239, 6.435], [-1.609, 3.239, 6.437], [-9.555, 2.603, 7.284], [0.002, 0.649, 7.332], [-6.373, 0.639, 7.379], [-3.209, 2.597, 7.354], [-6.358, 2.597, 7.355], [-3.2, 0.637, 7.428], [-9.561, 5.207, 9.131], [-9.538, 3.267, 9.119], [-6.374, 5.185, 9.184], [-3.224, 3.241, 9.189], [-6.358, 3.235, 9.211], [-3.22, 5.198, 9.284], [-1.573, 2.645, 9.984], [-7.974, 2.653, 10.066], [-7.983, 0.664, 10.09], [-1.554, 0.721, 10.113], [-4.845, 0.616, 10.249], [-4.789, 2.693, 10.352], [-1.6, 3.613, 11.629], [-1.109, 0.091, 11.864], [-5.3, 4.976, 11.901], [-8.142, 0.704, 11.958], [-3.221, 3.642, 12.496], [-7.898, 3.367, 12.684], [-3.303, 1.06, 13.18], [-6.538, 0.921, 14.414], [-0.116, 0.975, 14.451], [-5.046, 3.529, 14.512], [-1.746, 3.593, 14.739], [-8.118, 3.561, 16.163], [-3.317, 0.946, 16.144], [-5.733, 4.85, 16.869], [-0.89, 2.205, 16.888], [-5.736, 2.241, 16.873], [-0.898, 4.909, 16.961], [-8.081, 0.959, 17.741], [-3.322, 3.544, 17.72], [-6.516, 3.553, 19.261], [-1.735, 0.966, 19.288], [-4.91, 0.944, 19.263], [-0.118, 3.548, 19.277], [-3.316, 3.55, 20.83], [-8.094, 0.955, 20.818], [-3.324, 0.952, 21.585], [-8.094, 3.552, 21.579], [-5.708, 4.847, 21.662], [-0.928, 2.252, 21.663], [-5.707, 2.251, 22.425], [-0.926, 4.85, 22.425], [-2.524, 2.247, 23.973], [-7.283, 4.845, 23.965], [-4.127, 4.862, 23.989], [-8.9, 2.256, 23.956], [-5.699, 2.244, 25.548], [-0.939, 4.862, 25.472], [-3.32, 3.545, 26.336], [-8.105, 0.951, 26.325], [-3.314, 0.958, 26.425], [-8.103, 3.56, 26.319], [-5.712, 4.839, 27.138], [-0.921, 2.279, 27.013]]}, "structure_relaxed_in_r2scan": {"lattice_angstrom": [[0.0, 5.194, 0.0], [-9.565, 0.0, 0.0], [3.615, 2.451, 44.331]], "species": ["Sn", "Sn", "Sn", "Sn", "Sn", "Sn", "V", "V", "V", "N", "Ga", "N", "N", "Ga", "Ga", "Ga", "N", "N", "Ga", "Ga", "N", "N", "N", "N", "Ga", "Ga", "Ga", "Ga", "Ga", "Ga", "N", "N", "N", "N", "N", "N", "Ga", "Ga", "Ga", "Ga", "N", "Ga", "N", "Ga", "N", "Ga", "N", "Ga", "N", "Ga", "N", "Ga", "N", "Ga", "N", "Ga", "N", "Ga", "N", "Ga", "N", "Ga", "N", "Ga", "N", "Ga", "N", "Ga", "N", "Ga", "N", "Ga", "N", "Ga", "N", "Ga", "N", "Ga", "N", "Ga", "N", "Ga", "N", "Ga", "N", "Ga", "N", "Ga", "Ga", "Ga", "N", "N", "N", "Ga", "N", "N", "Ga", "Ga", "N", "Ga", "N", "Ga", "N", "N", "Ga", "Ga", "Ga", "N", "N", "N", "Ga", "N", "V", "V", "V", "V", "Sn", "Sn", "Sn", "Sn", "Sn", "Sn", "Sn", "Sn", "V", "V", "V", "V", "Sn", "Sn", "Sn", "Sn", "Sn", "Sn", "Sn", "Sn", "V", "V", "V", "V", "Sn", "Sn", "Sn", "Sn", "Sn", "Sn", "Sn", "Sn", "V", "V", "V", "V", "Sn", "Sn"], "cartesian_positions_angstrom": [[-1.394, 4.968, -15.602], [-3.04, 2.303, -15.583], [-6.074, 2.328, -15.489], [-7.688, 4.98, -15.481], [-9.389, 2.417, -14.027], [-4.46, 4.756, -13.755], [-9.425, 5.028, -13.258], [-2.111, 0.987, -13.204], [-6.766, 1.012, -12.954], [-1.442, 5.04, -12.006], [-4.566, 2.67, -12.046], [-7.985, 5.226, -11.989], [-5.191, 0.812, -11.949], [-7.66, 3.184, -11.998], [-1.743, 3.069, -11.925], [-4.831, 5.217, -10.178], [-4.766, 3.271, -10.14], [-7.951, 3.241, -10.036], [-1.59, 5.168, -10.044], [-7.977, 5.187, -10.028], [-1.587, 3.228, -9.974], [-3.222, 0.649, -9.246], [-9.571, 0.65, -9.183], [-6.378, 0.652, -9.175], [-9.543, 2.59, -9.174], [-6.346, 2.6, -9.198], [-3.207, 2.601, -9.178], [-3.205, 5.193, -7.376], [-6.371, 5.19, -7.344], [0.0, 5.187, -7.334], [-9.554, 3.238, -7.329], [-6.363, 3.238, -7.346], [-3.198, 3.24, -7.339], [-1.607, 0.642, -6.451], [-4.779, 0.645, -6.437], [-7.968, 0.642, -6.433], [-1.594, 2.6, -6.438], [-7.96, 2.598, -6.431], [-4.783, 2.599, -6.423], [-4.781, 0.001, -4.597], [-4.783, 3.241, -4.589], [-1.598, 0.001, -4.603], [-1.595, 3.239, -4.598], [-7.97, -0.0, -4.594], [-7.968, 3.24, -4.593], [-6.377, 2.599, -3.682], [-6.377, 0.642, -3.682], [-3.188, 2.599, -3.682], [-3.188, 0.642, -3.682], [0.0, 2.599, -3.682], [0.0, 0.642, -3.682], [-3.188, 0.002, -1.841], [-3.188, 3.239, -1.841], [0.0, 0.002, -1.841], [0.0, 3.239, -1.841], [-6.377, 0.002, -1.841], [-6.377, 3.239, -1.841], [-4.783, 2.599, -0.92], [-4.783, 0.642, -0.92], [-1.594, 2.599, -0.92], [-1.594, 0.642, -0.92], [-7.971, 2.599, -0.92], [-7.971, 0.642, -0.92], [-1.594, 0.002, 0.92], [-1.594, 3.239, 0.92], [-7.971, 0.002, 0.92], [-7.971, 3.239, 0.92], [-4.783, 0.002, 0.92], [-4.783, 3.239, 0.92], [-3.188, 2.599, 1.841], [-3.188, 0.642, 1.841], [0.0, 2.599, 1.841], [0.0, 0.642, 1.841], [-6.377, 2.599, 1.841], [-6.377, 0.642, 1.841], [0.0, 0.002, 3.682], [0.0, 3.239, 3.682], [-6.377, 0.002, 3.682], [-6.377, 3.239, 3.682], [-3.188, 0.002, 3.682], [-3.188, 3.239, 3.682], [-1.598, 2.602, 4.598], [-1.598, 0.645, 4.604], [-7.966, 2.6, 4.591], [-7.968, 0.646, 4.594], [-4.783, 2.599, 4.596], [-4.781, 0.643, 4.604], [-7.961, 5.199, 6.428], [-1.614, 5.205, 6.449], [-4.772, 5.196, 6.446], [-7.948, 3.247, 6.423], [-4.786, 3.244, 6.427], [-1.605, 3.249, 6.432], [-9.553, 2.617, 7.305], [0.003, 0.665, 7.326], [-6.369, 0.643, 7.363], [-3.209, 2.61, 7.364], [-6.36, 2.598, 7.367], [-3.2, 0.652, 7.402], [-9.555, 5.23, 9.152], [-9.532, 3.294, 9.119], [-6.366, 5.183, 9.188], [-3.22, 3.262, 9.179], [-6.348, 3.233, 9.201], [-3.216, 5.217, 9.276], [-1.574, 2.681, 10.0], [-7.969, 2.678, 10.1], [-7.964, 0.688, 10.066], [-1.561, 0.762, 10.084], [-4.837, 0.601, 10.256], [-4.782, 2.684, 10.377], [-1.612, 3.681, 11.63], [-1.119, 0.179, 11.867], [-5.318, 4.937, 11.914], [-8.158, 0.683, 11.942], [-3.216, 3.581, 12.482], [-7.883, 3.352, 12.702], [-3.348, 1.008, 13.2], [-6.584, 0.858, 14.397], [-0.086, 0.932, 14.453], [-5.066, 3.495, 14.516], [-1.762, 3.558, 14.735], [-8.12, 3.518, 16.162], [-3.319, 0.895, 16.138], [-5.744, 4.787, 16.895], [-0.903, 2.195, 16.91], [-5.739, 2.196, 16.906], [-0.913, 4.809, 16.991], [-8.094, 0.912, 17.74], [-3.336, 3.494, 17.726], [-6.528, 3.515, 19.286], [-1.749, 0.925, 19.311], [-4.912, 0.899, 19.278], [-0.128, 3.502, 19.311], [-3.312, 3.515, 20.89], [-8.108, 0.908, 20.846], [-3.344, 0.913, 21.61], [-8.124, 3.504, 21.597], [-5.698, 4.824, 21.716], [-0.912, 2.23, 21.721], [-5.725, 2.221, 22.434], [-0.931, 4.827, 22.493], [-2.521, 2.21, 24.026], [-7.288, 4.805, 24.019], [-4.141, 4.834, 24.042], [-8.909, 2.227, 24.019], [-5.704, 2.205, 25.633], [-0.946, 4.831, 25.566], [-3.332, 3.525, 26.366], [-8.1, 0.906, 26.385], [-3.328, 0.913, 26.481], [-8.109, 3.523, 26.365], [-5.717, 4.785, 27.243], [-0.93, 2.25, 27.127]]}}], "notes_on_the_results": {"notes": ["the search could add or remove atoms at the chemical potentials given, as if from a reservoir, and the interface energy includes what that gained; had the two crystals been their only source, with pure elements left over, the same cells would give 1.49 J/m², or less if those elements reacted in turn"]}, "run_times": ["structure search with the learned potential PET-MAD, 2 runs (138 to 154 atoms): 536 to 666 s each on 16 vCPUs (Intel Xeon).", "r²SCAN relaxation in our DFT code, 2 runs (138 to 154 atoms): 400 to 407 s each on 16 vCPUs (AMD EPYC, Intel Xeon).", "r²SCAN single point in our DFT code (138 atoms): 664 s on 16 vCPUs (AMD EPYC).", "r²SCAN single point in our DFT code (154 atoms): 362 s on 16 vCPUs (AMD EPYC)."]}